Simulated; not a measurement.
{"formula": "MnGaIrO6", "space_group": "C2/c", "property": "phonon spectrum", "method": {"name": "harmonic phonons by finite displacements in r²SCAN+U", "program": "The DFT code for the forces and phonopy 4.13 for the interpolation, with our own scripts for the force constants and sums", "known_error": "In our tests of r²SCAN on magnetic insulators, mostly with a U, the highest optical frequency at Γ, without any longitudinal shift, was typically 1% from the measured one and at worst 35% (17 crystals), and the entropy, which lacks the spins' part, up to 22% too low (4)."}, "notes": ["The force constants are from frozen waves at 6 distinct wavevectors, on a superlattice that is at least 9 Å across.", "On a superlattice under 10 Å across the displacements may be off by 5% or more, since it has few of the long waves on which they rest.", "The sums over the modes are given whether or not the crystal survives to each temperature, and leave out anharmonicity, thermal expansion and the spins' part.", "An instability between the calculated wavevectors could be missed, as could a weak one to a uniform strain.", "The Debye temperature is that of a Debye spectrum with the same mean frequency, and can lie far from the usual one, which rests on the sound waves.", "The dispersion's lines are in the reciprocal axes of the conventional cell, and run from Γ up to the wave that doubles the primitive cell. A point with * is interpolated, which is least sure for the lowest branches, and can make a real mode imaginary. On a superlattice under 10 Å across, a low mode with * can be off by half or more, as one was in our test of HfVGe. Without the LO–TO splitting, its longitudinal modes may be too low at ζ = 0, and any interpolated point is less sure.", "Wavevectors q are in the reciprocal axes of the conventional cell. After ≡ comes the shortest equivalent one.", "The values leave out spin–orbit coupling.", "The remaining notes are on the crystal's structure and ground state.", "The ground state's band edges weren't searched for again with spin–orbit coupling, so its gap with that may be too wide. The ground state's two gaps alone don't show whether spin–orbit coupling has inverted the bands.", "The magnetic orders were compared without spin–orbit coupling, which is strong on Ir, and can change which is lowest.", "r²SCAN+U can choose the wrong magnetic order, or give one to a crystal that really has none.", "With a U, an order of the d orbitals can distort a crystal far more than it really does."], "caution": "Some of these results are doubtful; see the notes after them.", "values": {"has_imaginary_modes": false, "highest_frequency_cm-1": 694, "optical_frequencies_at_gamma_cm-1": [88, 108, 116, 128, 156, 162, 171, 205, 232, 239, 254, 255, 261, 262, 288, 293, 300, 310, 325, 333, 337, 340, 345, 347, 371, 385, 413, 414, 430, 440, 461, 499, 499, 502, 505, 532, 542, 555, 563, 570, 584, 588, 592, 600, 621, 643, 646, 648, 660, 679, 687], "frequencies_at_zone_boundary_cm-1": {"q = (0, 0, 1/2)": [57, 57, 67, 67, 99, 99, 127, 127, 178, 178, 238, 238, 246, 246, 250, 250, 279, 279, 294, 294, 317, 317, 330, 330, 341, 341, 361, 361, 410, 410, 417, 417, 451, 451, 502, 502, 509, 509, 535, 535, 563, 563, 588, 588, 594, 594, 616, 616, 639, 639, 662, 662, 682, 682], "q = (1, 0, 0) ≡ (0, 1, 0)": [98, 99, 116, 121, 125, 139, 150, 156, 167, 171, 199, 205, 234, 236, 241, 243, 264, 277, 278, 292, 293, 297, 308, 327, 339, 362, 368, 386, 419, 420, 420, 445, 455, 474, 481, 504, 513, 514, 517, 539, 555, 570, 584, 594, 605, 614, 614, 624, 628, 630, 640, 671, 676, 693], "q = (1/2, 1/2, 0)": [100, 105, 106, 114, 119, 137, 153, 162, 162, 179, 192, 208, 224, 232, 241, 269, 272, 275, 284, 290, 295, 312, 324, 328, 339, 345, 364, 390, 405, 414, 417, 434, 440, 465, 489, 509, 519, 522, 527, 544, 558, 559, 571, 586, 595, 596, 620, 624, 642, 649, 651, 656, 681, 693], "q = (1, 0, 1/2) ≡ (0, 1, 1/2)": [101, 101, 119, 119, 132, 132, 158, 158, 164, 164, 206, 206, 227, 227, 247, 247, 264, 264, 287, 287, 298, 298, 326, 326, 348, 348, 369, 369, 418, 418, 438, 438, 458, 458, 499, 499, 510, 510, 529, 529, 565, 565, 577, 577, 608, 608, 629, 629, 632, 632, 659, 659, 681, 681], "q = (1/2, 1/2, 1/2)": [104, 107, 109, 113, 118, 122, 156, 165, 170, 179, 199, 203, 205, 229, 258, 265, 266, 280, 281, 292, 303, 313, 317, 322, 342, 352, 366, 380, 405, 411, 427, 432, 438, 458, 499, 501, 515, 524, 535, 541, 555, 572, 576, 581, 594, 608, 611, 617, 635, 641, 655, 663, 687, 688]}, "dispersion_cm-1": {"(ζ, 0, 0)": {"ζ = 0": [0, 0, 0, 88, 108, 116, 128, 156, 162, 171, 205, 232, 239, 254, 255, 261, 262, 288, 293, 300, 310, 325, 333, 337, 340, 345, 347, 371, 385, 413, 414, 430, 440, 461, 499, 499, 501, 505, 532, 542, 555, 563, 570, 583, 588, 592, 600, 621, 643, 646, 648, 660, 679, 687], "ζ = 1/2*": [102, 107, 112, 114, 127, 127, 146, 150, 167, 173, 191, 215, 226, 232, 250, 262, 267, 269, 282, 285, 299, 316, 322, 337, 340, 343, 370, 385, 406, 411, 421, 428, 447, 462, 494, 497, 516, 517, 537, 542, 558, 559, 574, 578, 603, 606, 608, 625, 640, 641, 657, 659, 686, 693], "ζ = 1": [98, 99, 116, 121, 125, 139, 150, 156, 167, 171, 199, 205, 234, 236, 241, 243, 264, 277, 278, 292, 293, 297, 308, 327, 339, 362, 368, 386, 419, 420, 420, 445, 455, 474, 481, 504, 513, 514, 517, 539, 555, 570, 584, 594, 605, 614, 614, 624, 628, 630, 640, 671, 676, 693]}, "(0, ζ, 0)": {"ζ = 0": [0, 0, 0, 88, 108, 116, 128, 156, 162, 171, 205, 232, 239, 254, 255, 261, 262, 288, 293, 300, 310, 325, 333, 337, 340, 345, 347, 371, 385, 413, 414, 430, 440, 461, 499, 499, 501, 505, 532, 542, 555, 563, 570, 583, 588, 592, 600, 621, 643, 646, 648, 660, 679, 687], "ζ = 1/2*": [62, 67, 96, 120, 129, 130, 135, 140, 169, 170, 209, 217, 230, 235, 242, 266, 274, 277, 281, 299, 302, 311, 317, 335, 339, 353, 370, 372, 400, 415, 426, 433, 449, 467, 485, 494, 509, 522, 528, 539, 558, 565, 582, 586, 594, 597, 611, 616, 625, 640, 649, 671, 673, 692], "ζ = 1": [98, 99, 116, 121, 125, 139, 150, 156, 167, 171, 199, 205, 234, 236, 241, 243, 264, 277, 278, 292, 293, 297, 308, 327, 339, 362, 368, 386, 419, 420, 420, 445, 455, 474, 481, 504, 513, 514, 517, 539, 555, 570, 584, 594, 605, 614, 614, 624, 628, 630, 640, 671, 676, 693]}, "(0, 0, ζ)": {"ζ = 0": [0, 0, 0, 88, 108, 116, 128, 156, 162, 171, 205, 232, 239, 254, 255, 261, 262, 288, 293, 300, 310, 325, 333, 337, 340, 345, 347, 371, 385, 413, 414, 430, 440, 461, 499, 499, 501, 505, 532, 542, 555, 563, 570, 583, 588, 592, 600, 621, 643, 646, 648, 660, 679, 687], "ζ = 1/4*": [31, 33, 54, 79, 94, 116, 128, 141, 169, 176, 218, 236, 242, 252, 252, 265, 270, 276, 291, 305, 312, 320, 332, 333, 341, 343, 353, 365, 398, 413, 413, 426, 443, 458, 501, 503, 503, 511, 532, 539, 558, 566, 572, 586, 590, 596, 603, 622, 633, 648, 655, 662, 681, 687], "ζ = 1/2": [57, 57, 67, 67, 99, 99, 127, 127, 178, 178, 238, 238, 246, 246, 250, 250, 279, 279, 294, 294, 317, 317, 330, 330, 341, 341, 361, 361, 410, 410, 417, 417, 451, 451, 502, 502, 509, 509, 535, 535, 563, 563, 588, 588, 594, 594, 616, 616, 639, 639, 662, 662, 682, 682]}}, "density_of_states": {"bin_width_cm-1": 40, "percent_of_modes": [0, 1, 7, 7, 5, 6, 8, 8, 7, 4, 7, 4, 7, 6, 7, 8, 6, 3]}, "mean_frequency_cm-1": 386, "mean_frequency_by_element_cm-1": {"Mn": 245, "Ga": 221, "Ir": 204, "O": 467}, "debye_temperature_of_the_mean_frequency_K": 740, "widest_gap_cm-1": 0, "zero_point_energy_meV_per_atom": 71.8, "vibrational_free_energy_meV_per_atom": {"50 K": 72, "100 K": 71, "200 K": 63, "298 K": 49, "600 K": -28, "1000 K": -186}, "vibrational_entropy_J_per_K_mol_atoms": {"50 K": 0.8, "100 K": 3.5, "200 K": 10.4, "298 K": 16.9, "600 K": 31.6, "1000 K": 43.7}, "isochoric_heat_capacity_J_per_K_mol_atoms": {"50 K": 2.0, "100 K": 6.3, "200 K": 14.0, "298 K": 18.4, "600 K": 22.9, "1000 K": 24.2}, "isochoric_specific_heat_at_298_K_J_per_g_K": 0.401, "mean_on_site_force_constant_N_per_m": {"Mn": 226, "Ga": 253, "Ir": 732, "O": 227}, "rms_displacement_along_one_axis_at_298_K_Å": {"Mn": 0.065, "Ga": 0.068, "Ir": 0.053, "O": 0.072}, "rms_displacement_along_one_axis_at_0_K_Å": {"Mn": 0.039, "Ga": 0.037, "Ir": 0.025, "O": 0.052}, "rms_displacement_by_axis_at_298_K_Å": {"Mn": {"a": 0.07, "b": 0.056, "c": 0.07}, "Ga": {"a": 0.06, "b": 0.059, "c": 0.083}, "Ir": {"a": 0.052, "b": 0.047, "c": 0.061}, "O": {"a": 0.071, "b": 0.068, "c": 0.078}}}, "structure": {"cell": {"a": 5.106, "b": 8.469, "c": 8.593, "beta": 93.52}, "sites": [["Mn", "4a", 0, 0, 0], ["Ga", "4e", 0, 0.3276, 0.25], ["Ir", "4e", 0, 0.6636, 0.25], ["O", "8f", 0.1385, 0.497, 0.6272], ["O", "8f", 0.1604, 0.1696, 0.6306], ["O", "8f", 0.1647, 0.1673, 0.1265]], "relaxed_in": "r²SCAN+U (U = 1.7 eV on Mn)", "starting_structure": "a calculated one from the Alexandria database"}, "ground_state": {"method": "r²SCAN+U", "program": "dft", "energy_above_hull_meV_per_atom": 135, "magnetic_order": "antiferromagnetic"}, "notes_on_the_results": {"notes": ["With so small a gap the electrons are smeared by 0.15 eV, as a metal's are, which can put some of them across it.", "The band gap in r²SCAN+U is too small for Born charges, so the LO–TO splitting is left out near Γ, and the top of each band of modes may be too low. So may the highest frequency, and any gap between the bands may be too wide or not be real.", "The zone's boundary is listed only where a wave doubles the cell. The softest mode there has 52% of its kinetic energy on Ir, 22% on O and 16% on Ga, and moves the atoms mostly along a.", "The spectrum has no gap wider than 6 cm⁻¹.", "The forces are those of its calculated antiferromagnetic order at 0 K.", "Its d or f orbitals are ordered, and how its modes split depends on which of their states the search found.", "The remaining notes are on the crystal's structure and ground state.", "The crystal's relaxation began in space group P-31c with 18 atoms in the primitive cell, and didn't keep that symmetry.", "Against the structure on which the magnetic orders were first compared, the lowest one's relaxation strains the crystal by up to 5.6% and shifts atoms by up to 0.13 Å.", "The crystal has moments on Ir, which has no U, and in our tests on such compounds so narrow a gap in r²SCAN+U was typically a seventh of HSE06's."]}, "run_times": {"this_property": ["r²SCAN+U single point, 134 runs (spin-polarised): from 45 s (36 atoms, 120 k-points) to 5.6 min (72 atoms, 60 k-points) on 16 vCPUs, summing to 5.6 h.", "phonopy, phonon spectrum and thermal properties from given force constants (18 atoms): 2 s on 4 vCPUs (AMD EPYC).", "phonopy, phonon density of states from given force constants (18 atoms): 1 s on 4 vCPUs (AMD EPYC).", "phonopy, phonon dispersion from given force constants (18 atoms): 1 s on 4 vCPUs (AMD EPYC).", "Together these used 89 vCPU-hours."]}}